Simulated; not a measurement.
{"formula": "PrCu3Fe4O12", "space_group": "Im-3", "property": "surface energy and band edges", "of": {"face": "(2 1 1)", "terminations": ["O, with PrCuFe2O2 at 0.63 Å beneath it as cut", "O, with O at 0.63 Å beneath it as cut"]}, "method": {"name": "r²SCAN+U (U = 2.5 eV on Fe) on a slab", "program": "our DFT code"}, "notes": ["The cut isn't flat, but goes round some atoms.", "The cut breaks 11.9 Fe–O (2.01 Å), 8.9 Pr–O (2.62 Å) and 3.0 Cu–O (1.86 Å) bonds per nm², for the two new faces together.", "The slab's two sides differ, so its energy and stress are their means, and any pair of numbers is in the order of the terminations.", "With a U, the d or f electrons at a face may have several states, and no other was sought.", "The slab is bare and stoichiometric. A learned potential (PET-OMat) chose its cut and starting positions, from which r²SCAN+U relaxed it, with its middle held.", "The remaining notes are on the crystal's structure and ground state.", "The measured crystal that matches it was made under high pressure, and may be only metastable at normal pressure.", "Pr is calculated as trivalent, with its 4f electrons held in the core, so their moment and levels are left out. Its PAW file is pslibrary's, regenerated with an added f projector that was set by agreement with VASP.", "Pr's filled 4f level can really lie above the anions' bands, and narrow the gap greatly.", "In our tests on oxides, the gap in r²SCAN with a U missed measured ones by 0.5 eV on average, and was about as often too wide as too narrow.", "r²SCAN+U can choose the wrong magnetic order, or give one to a crystal that really has none."], "caution": "Some of these results are doubtful; see the notes after them.", "structure": {"cell": {"a": 7.412}, "sites": [["Pr", "2a", 0, 0, 0], ["Cu", "6b", 0, 0.5, 0.5], ["Fe", "8c", 0.25, 0.25, 0.25], ["O", "24g", 0, 0.1667, 0.312]], "relaxed_in": "r²SCAN+U (U = 2.5 eV on Fe)", "starting_structure": "a measured one from the Crystallography Open Database", "slab": {"atoms": 240, "thickness_A": 18.2, "surface_cell": {"a": 10.48, "b": 12.84, "gamma": 90.0}}}, "values": {"mean_surface_energy_J_per_m2": null, "ionisation_energy_eV": null, "electron_affinity_eV": null}, "ground_state": {"method": "r²SCAN+U", "program": "our DFT code", "energy_above_hull_meV_per_atom": 0, "magnetic_order_without_4f_moments": "antiferromagnetic"}, "notes_on_the_results": {"notes": ["The slab, or the cell that it's set against, may not have kept the crystal's state of spins and orbitals, since the slab has under a quarter of that cell's gap. So its figures are unreliable, and none is given as a value."], "on_the_method": {"known_error": "None applies, since it gives no value."}}, "run_times": {"this_property": ["The learned potential PET-OMat, first guess at the structure, which DFT may not use (40 atoms): 14 s on 4 vCPUs (AMD EPYC).", "The learned potential PET-OMat, screening and relaxations of candidate slabs, 7 runs: from 9 s (at most 96 atoms) to 4.2 min (at most 196 atoms, 1 face) on 16 vCPUs, summing to 16 min.", "Our DFT code, r²SCAN+U single point, 14 runs (spin-polarised): from 58 s (80 atoms, 6 k-points, cell with vacuum) to 21 min (240 atoms, 4 k-points, cell with vacuum) on 16 vCPUs, summing to 2.3 h.", "Our DFT code, r²SCAN+U single point, 4 runs (40 atoms, spin-polarised): from 59 s (30 k-points) to 1.8 min (24 k-points) on 4 vCPUs, summing to 5.2 min.", "Our DFT code, r²SCAN+U single point, 4 runs (30 k-points, spin-polarised, cell with vacuum): from 12 min (160 atoms) to 96 min (240 atoms) on 32 vCPUs, summing to 3.3 h.", "Our DFT code, r²SCAN+U relaxation in a fixed cell, 5 runs (spin-polarised, cell with vacuum): from 3.0 min (80 atoms, 6 k-points, 7 steps) to 26 min (160 atoms, 4 k-points, 25 steps) on 16 vCPUs (AMD EPYC), summing to 59 min.", "Our DFT code, r²SCAN+U relaxation in a fixed cell, 4 runs (12 k-points, spin-polarised, cell with vacuum): from 13 min (160 atoms, 6 steps) to 40 min (240 atoms, 10 steps) on 32 vCPUs, summing to 97 min.", "Our DFT code, r²SCAN+U single point with band energies (120 atoms, 48 k-points, bands at 14 k-points, spin-polarised, cell with vacuum): 17 min on 16 vCPUs (AMD EPYC).", "Our DFT code, r²SCAN+U single point with band energies (40 atoms, 3×3×3 k-mesh, bands at 1 k-point, spin-polarised): 34 s on 4 vCPUs (Intel Xeon).", "Our DFT code, r²SCAN+U single point with band energies, 2 runs (240 atoms, 30 k-points, bands at 14 k-points, spin-polarised, cell with vacuum): 71 to 93 min each on 32 vCPUs (Intel Xeon).", "Our DFT code, HSE06 single point with band energies (40 atoms, 3×3×3 k-mesh, bands at 2 k-points, spin-polarised): 4.2 min on 32 vCPUs (AMD EPYC).", "Our DFT code, HSE06 single point, with its SCF unconverged (80 atoms, 6 k-points, spin-polarised, cell with vacuum): 15 min on 32 vCPUs (AMD EPYC).", "Our DFT code, HSE06 single point (80 atoms, 6 k-points, spin-polarised, cell with vacuum): 2.9 h on 32 vCPUs (AMD EPYC).", "Together these used 409 vCPU-hours.", "These runs were for 5 cuts of its faces together."]}}